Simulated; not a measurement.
{"formula": "Cs2MgBr4", "space_group": "P2_1/m", "property": "effective masses", "method": {"name": "r²SCAN+rVV10 without spin–orbit coupling or phonons, as the bare bands' conductivity masses, averaged over each edge's carriers at 300 K", "program": "The DFT code and BoltzTraP2 26.3.1", "known_error": "In our tests against HSE06 with spin–orbit coupling, r²SCAN's mean masses were 8% off for the electrons of 12 semiconductors and 13% off for the holes of nine, which were mostly too light."}, "notes": ["A carrier's mass is the harmonic mean over directions.", "The distance to the next band is the least at one k-point, among the states within 0.1 eV of the edge.", "Values are capped at 50 mₑ. A heavier mass is only rough, and the interpolation's noise can make it far too light.", "The remaining notes are on the crystal's structure and ground state.", "The gap of a halide in r²SCAN+rVV10 is typically 25 to 35% too narrow, by our tests."], "caution": "The crystal's structure or ground state is in some doubt; see the notes after the results.", "structure": {"cell": {"a": 7.271, "b": 7.629, "c": 10.323, "beta": 110.8}, "sites": [["Cs", "2e", 0.1598, 0.25, 0.3997], ["Cs", "2e", 0.3096, 0.25, 0.9723], ["Mg", "2e", 0.6784, 0.25, 0.7699], ["Br", "2e", 0.8449, 0.25, 0.0301], ["Br", "2e", 0.9171, 0.25, 0.6496], ["Br", "4f", 0.4589, 0.5081, 0.7085]], "relaxed_in": "r²SCAN+rVV10", "starting_structure": "a calculated one from the Alexandria database"}, "values": {"electron_mass_mₑ": 0.37, "electron_masses_by_direction_mₑ": {"at 18° from [10−1]": 0.36, "along b": 0.37, "at 3° from [101]": 0.38}, "electron_density_of_states_mass_mₑ": 0.36, "effective_density_of_conduction_states_at_300_K_per_cm3": 5.5e+18, "conduction_bottom_at": "Γ", "distance_to_the_next_conduction_band_eV": 1.25, "hole_mass_mₑ": 1.6, "hole_masses_by_direction_mₑ": {"along b": 0.54, "at 5° from the normal to the ab plane": "over 50", "at 5° from a": "over 50"}, "hole_density_of_states_mass_mₑ": 6.7, "effective_density_of_valence_states_at_300_K_per_cm3": 4.3e+20, "valence_top_at": "Γ", "distance_to_the_next_valence_band_eV": 0.01}, "ground_state": {"method": "r²SCAN+rVV10", "program": "dft", "energy_above_hull_meV_per_atom": 30, "magnetic_order": "none"}, "notes_on_the_results": {"notes": ["Holes, whose edge lies at Γ: 0.54 mₑ along b, 91 at 5° from the normal to the ab plane and 320 at 5° from a, with a harmonic mean of 1.60. Their density-of-states mass, with all bands and valleys, is 6.66 mₑ. At the edge's own wavevector, the next band lies 0.06 eV lower. Among the states within 0.1 eV of the edge, that vertical distance falls to about 0.01 eV.", "The remaining notes are on the crystal's structure and ground state.", "Another structure of this formula, one built by analogy with a form of Cs₂CaBr₄, in space group I4/mmm, lies 16 meV per atom below the crystal."]}, "run_times": {"this_property": ["r²SCAN+rVV10 single point with band energies, 6 runs (14 atoms, 24 k-points): from 10 s (bands at 35 k-points) to 38 s (bands at 258 k-points) on 16 vCPUs (Intel Xeon), summing to 2.7 min.", "r²SCAN+rVV10 single point with band energies (14 atoms, 24 k-points, bands at 1 k-point): 20 s on 4 vCPUs (Intel Xeon).", "BoltzTraP2, band interpolation and Boltzmann transport (14 atoms, 8 bands, 735 irreducible k-points): 15 s on 4 vCPUs (AMD EPYC).", "Together these used 45 vCPU-minutes."]}}